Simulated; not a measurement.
{"formula": "Sc2Ag", "space_group": "I4/mmm", "property": "optical response and colour of a metal", "method": {"name": "r²SCAN", "program": "dft", "known_error": "In our tests on 21 metals, its reflectance near 633 nm missed the measured one by 4 percentage points in the median, but by 19 to 28 in copper, TiN and AuAl₂, and in an earlier test by 38 in VN."}, "notes": ["The spectrum is that of independent particles, without local fields or spin–orbit coupling. The free electrons' damping isn't calculated, but taken as 0.1 eV. The transitions between bands are smeared by 0.1 eV, and their lifetimes, which would smooth peaks and dips, are left out.", "A reflectance is a flat surface's at normal incidence, and the colour is that of its mirror reflection in daylight. They and ε are means over polarisations. The film is free-standing and has that mean ε, and the sunlight is AM1.5G. The sphere is far smaller than the wavelength, and a value for a range is a mean over photon energy.", "r²SCAN puts the filled d bands of Ag too high, so any transitions from them begin too low, in a true metal by some tenths of an eV. These are the figures of the magnetic order that is given, and can change much with that order. The plasma energy and colour can be far off if the moments are false.", "The lowest plasmon is taken as the first energy at which ε₁ rises through zero with an ε₂ under 2, or under 5 if that zero is sharp. The strongest peak of energy loss can lie far higher. Over 8 eV ε₁ often grazes zero, so the plasmon can be many eV wide, and another zero could have counted. Its energy hasn't been tested against measurement.", "The remaining notes are on the crystal's structure and ground state.", "r²SCAN can give a metal moments that are too large, or that the real one lacks, and can choose the wrong order."], "caution": "The crystal's structure or ground state is in some doubt; see the notes after the results.", "values": {"unscreened_plasma_energy_of_free_electrons_eV": 3.77, "least_unscreened_plasma_energy_over_polarisations_eV": 2.41, "polarisation_of_plasmon_and_onset": "across c", "lowest_plasmon_eV": 11.74, "interband_onset_eV": null, "reflectance_percent": {"450 nm": 44, "550 nm": 54, "633 nm": 51, "650 nm": 51}, "permittivity_at_633_nm": {"ε1": -0.62, "ε2": 16}, "interband_ε2": {"0.5 eV": 44, "0.75 eV": 27, "1 eV": 19, "1.25 eV": 18, "1.5 eV": 17, "2 eV": 16, "3 eV": 7.6, "5 eV": 3.9}, "plasmonic_quality_−ε1/ε2_at_633_nm": 0.04, "colour_CIELAB": {"L*": 78, "a*": -7, "b*": 8, "C*": 10}, "sunlight_absorbed_by_an_opaque_piece_percent": 46, "daylight_through_a_10_nm_film_percent": 30, "width_of_hyperbolic_range_eV": 0.0, "absorption_of_a_small_sphere_in_water_um2_per_um3": {"400 to 700 nm": 25, "700 to 1350 nm": 7.5}, "mean_interband_ε2_from_800_to_2500_nm": 24}, "structure": {"cell": {"a": 3.419, "c": 11.081}, "sites": [["Sc", "4e", 0, 0, 0.3467], ["Ag", "2a", 0, 0, 0]], "relaxed_in": "r²SCAN", "starting_structure": "a calculated one from the Alexandria database"}, "ground_state": {"method": "r²SCAN", "program": "dft", "energy_above_hull_meV_per_atom": 38, "magnetic_order": "ferromagnetic", "kind_of_order_is_decided_in_this_method": false}, "notes_on_the_results": {"notes": ["The free electrons' plasma energy is 3.77 eV (4.3 across c and 2.4 along c). The plasmon is given for light polarised across c, where the crystal conducts best. That polarisation's ε₁ first rises through zero at 1.44 eV, but with an ε₂ of 17 that is too damped to count as a plasmon. The lowest zero that is sharp, or has little loss, is the plasmon at 11.74 eV. By axis, the lowest plasmons are: none under 8 eV (a zero at 1.44 eV is too damped) across c and 4.67 eV (a zero at 0.30 eV is too damped) along c.", "Up to 8 eV, the mean ε₂ of the transitions between bands has a local peak of 6.8 at 6.9 eV. For light polarised across c, the ε₂ of the transitions between bands is already over 1 at 0.3 eV, the lowest energy that is looked at, so no onset is given. A clear window, in which it stays under 1 just above the plasmon, is looked for only where the plasmon lies under 5 eV.", "Between 0.5 and 5 eV, a small sphere of it in water absorbs with its most prominent peak at 4.42 eV, where its cross-section for each volume is 76 μm² per μm³ and ε is −1.6 + 3.6i for the polarisation that absorbs most. The sphere's plasmon needs ε₁ near −3.5 and a small ε₂.", "From 6.29 eV to 6.88 eV, ε₁ is negative for one polarisation and positive for another, and that is the widest of several such stretches. But to count as hyperbolic it has to be larger in size than ε₂ in both, and no such range is 0.05 eV wide. Within that stretch it comes nearest at 6.48 eV, where ε is −1.5 + 6.6i across c and 1.5 + 6.2i along c.", "The remaining notes are on the crystal's structure and ground state.", "The crystal lies 38 meV per atom above another structure of this formula, one from Alexandria in space group Fd-3m.", "The magnetic order is undecided, since the lowest states are too close to rank with confidence."]}, "run_times": {"this_property": ["r²SCAN single point with independent-particle optics (3 atoms, 3,200 k-points, 1,600-point k-mesh for the optics, 53 bands, k·p interpolation between the k-points, spin-polarised): 85 s on 4 vCPUs (Intel Xeon)."]}}